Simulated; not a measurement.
{"formula": "Mg3NbPd12", "space_group": "P4/mmm", "property": "relaxed structure and formation energy", "method": {"name": "r²SCAN", "program": "dft", "known_error": "On alloys and other crystals with few anions or none in our tests, it missed measured formation enthalpies by 0.05 eV per atom and volumes by 1.5% on average. Its competing phases and elements may have used any of our builds. Put on one zero, their energies agreed within 0.13 meV per atom in nine of ten, but about one magnetic run in fifty ended in another state."}, "notes": ["A learned potential took the relaxation's first steps, and DFT finished it. No distortion of lower symmetry was looked for, except any that an order of spins or orbitals brings, so the crystal may be unstable against one.", "The hull is built from a list of measured and predicted phases of these elements, in the same method. Most of those were relaxed by a learned potential and then loosely by DFT, which in a few left the potential's cell as it was.", "In our tests the cohesive energies of 22 transition metals missed by 0.4 eV per atom on average, and a compound carries its elements' errors in proportion.", "The states at the Fermi level are averaged over about 0.1 eV.", "A label such as Mg1 counts that element's sites, in the structure's order.", "The formation energy is relative to hcp Mg, bcc Nb and fcc Pd (ferromagnetic in r²SCAN, unlike the real metal; the moments lower that metal by about 10 meV per Pd atom).", "Our list of phases has no other structure of this formula, so none was compared."], "values": {"formation_energy_eV_per_atom": -0.48, "energy_above_hull_meV_per_atom": 18, "cohesive_energy_eV_per_atom": 4.28, "band_gap_eV": 0.0, "states_at_fermi_level_per_eV_per_atom": 0.85, "unenhanced_sommerfeld_coefficient_mJ_per_K2_per_mol_of_atoms": 2.0, "density_g_per_cm3": 9.84, "volume_Å3_per_atom": 15.22, "magnetic_order": "none", "dimensions_of_bonding": 3, "is_polar": false, "nearest_neighbours_Å": {"Nb–Pd": 2.74, "Pd–Pd": 2.74, "Mg–Pd": 2.76}, "neighbours": {"Mg1 and Mg2": "12 Pd at 2.76 to 2.84 Å [cuboctahedron]", "Nb": "12 Pd (8 at 2.74 and 4 at 2.78 Å) [cuboctahedron]", "Pd1, Pd3 and Pd4": "4 Mg at 2.76 to 2.78 Å and 8 Pd at 2.78 to 2.80 Å [cuboctahedron]", "Pd2": "8 Pd at 2.74 Å and 4 Nb at 2.78 Å [cuboctahedron]", "Pd5": "2 Nb at 2.74 Å, 8 Pd (2 at 2.74, 4 at 2.78 and 2 at 2.80 Å) and 2 Mg at 2.84 Å [cuboctahedron]"}, "shortest_distances_of_other_pairs_Å": {"Mg–Mg": 3.91, "Nb–Nb": 3.93, "Mg–Nb": 3.97}, "lowest_mixture_of_other_formulas": [{"formula": "MgPd3", "space_group": "I4/mmm", "share_of_atoms": 0.5, "formation_energy_eV_per_atom": -0.471, "structure_is_from": "the Materials Project"}, {"formula": "MgNbPd6", "space_group": "P4/mmm", "share_of_atoms": 0.5, "formation_energy_eV_per_atom": -0.523, "structure_is_by_analogy": true}], "energy_above_that_mixture_meV_per_atom": 18}, "structure": {"cell": {"a": 3.93, "c": 15.763}, "sites": [["Mg", "1a", 0, 0, 0], ["Mg", "2g", 0, 0, 0.2483], ["Nb", "1b", 0, 0, 0.5], ["Pd", "1c", 0.5, 0.5, 0], ["Pd", "1d", 0.5, 0.5, 0.5], ["Pd", "2h", 0.5, 0.5, 0.2517], ["Pd", "4i", 0, 0.5, 0.125], ["Pd", "4i", 0, 0.5, 0.3785]], "relaxed_in": "r²SCAN", "before_relaxation": {"source": "a calculated one from the Alexandria database", "space_group": "P4/mmm", "cell": {"a": 3.978, "c": 15.822}, "sites": [["Mg", "1a", 0, 0, 0], ["Mg", "2g", 0, 0, 0.2485], ["Nb", "1b", 0, 0, 0.5], ["Pd", "1c", 0.5, 0.5, 0], ["Pd", "1d", 0.5, 0.5, 0.5], ["Pd", "2h", 0.5, 0.5, 0.2511], ["Pd", "4i", 0, 0.5, 0.1248], ["Pd", "4i", 0, 0.5, 0.3781]]}}, "notes_on_the_results": {"notes": ["No lower state came from starting with parallel or opposed spins."]}, "run_times": {"relaxation_and_ground_state": ["The learned potential PET-MAD, first guess at the structure, which DFT may not use (16 atoms): 15 s on 4 vCPUs (AMD EPYC).", "r²SCAN single point, 3 runs (16 atoms): from 20 s (196 k-points, light settings) to 36 s (243 k-points, light settings) on 4 vCPUs (Intel Xeon), summing to 80 s.", "r²SCAN single point, 19 runs: from 6 s to 34 s (both of those: 16 atoms, 243 k-points, spin-polarised, light settings) on 16 vCPUs, summing to 5.9 min.", "r²SCAN relaxation (16 atoms, 196 k-points, 5 steps): 11 s on 16 vCPUs (Intel Xeon).", "r²SCAN single point with band energies (16 atoms, 196 k-points, bands at 111 k-points): 16 s on 16 vCPUs (Intel Xeon).", "Together these used 1.8 vCPU-hours."]}}